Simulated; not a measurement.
{"formula": "ZrSiO4", "space_group": "I4_1/amd", "property": "the elastic constants, and the bulk, shear and Young's moduli", "method": {"name": "small strains, starting from the crystal as relaxed in rVV10", "program": "VASP 6.6.1", "run_in": "rVV10", "as_run": ["VASP strained the relaxed crystal, in rVV10."], "in_general": "The cell is strained slightly along each independent direction, its atoms are relaxed, and the elastic constants are read from the stresses, in the ground state's own method and magnetic order. The moduli are Hill's means for a dense polycrystal at 0 K. They say how a perfect crystal gives at first, and nothing of when it yields or breaks. Our DFT code, VASP or ABINIT gives the forces and stresses, and our own scripts fit the constants to them. Outside our DFT code they also relax the atoms, and they correct VASP's stress for its cutoff."}, "notes": ["VASP strained the relaxed crystal, in rVV10."], "values": {"bulk_modulus_in_GPa": 208, "shear_modulus_in_GPa": 98, "Young's_modulus_in_GPa": 254}, "structure": {"origin_choice": 2, "cell": {"a": 6.68, "c": 6.067}, "sites": [["Zr", "4a", 0, 0.75, 0.125], ["Si", "4b", 0, 0.25, 0.375], ["O", "16h", 0, 0.0658, 0.1956]], "relaxed_in": "rVV10", "starting_structure": "a measured one from the Crystallography Open Database"}, "notes_on_the_results": {"notes": ["Elastic constants in GPa (atoms relaxed under strains of about 1%, x along a and y in the plane of a and b): C₁₁ = 388, C₁₂ = 60.0, C₁₃ = 141, C₃₃ = 435, C₄₄ = 101, C₆₆ = 45.5.", "A polycrystal, by Hill's mean: bulk modulus 208 GPa, shear modulus 98.1 GPa, Young's modulus 254 GPa, Poisson's ratio 0.30."]}, "run_times": {"this_calculation": ["The learned potential PET-OMat, finite-difference Hessian to precondition DFT's relaxation, 4 runs (12 atoms): 9 to 10 s each on 4 vCPUs (AMD EPYC), summing to 39 s.", "VASP, rVV10 relaxation in a fixed cell for the elastic constants, 4 runs (12 atoms, 5×5×5 k-mesh): from 85 s (2 steps) to 3.3 min (3 steps) on 16 vCPUs, summing to 9.2 min.", "Together these used 2.5 vCPU-hours."]}}